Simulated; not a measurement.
{"formula": "SrNiReO6", "space_group": "C2", "property": "orbital make-up of the electronic states", "method": {"name": "r²SCAN+U (U = 2.4 eV on Ni), with Löwdin's projections of the states", "program": "our DFT code", "known_error": "In our tests on eleven compounds of Cr to Ni, VASP's U, which acts on other orbitals than our DFT code's, gave the d states 1 to 9 points more of the valence edge, in one made the lowest empty state another band's, and moved the d states' centre up by up to 0.4 eV and the anion's p down by up to 0.6 in the five where those were compared, while another choice of orbitals often changes a share by 10 to 60% of itself."}, "notes": ["Our DFT code projects the states on free atoms' orbitals, made orthogonal by Löwdin's method, and our own script averages over energy, so counts and shares are approximate.", "A shell's centre is the mean energy of the middle 80% of its filled states, over all its element's atoms, and its marks are the means around their 10% and 90% points. Its count includes its share of the bonds, so a formally empty shell has one too.", "What a shell has below the lowest energy that is counted, as in the 2s bands of N, O and F, is left out, so its count can be short.", "Energies are from the valence-band top, and states are counted down to −12 eV. A shell may have gaps between its marks, so its centre is a mean and needn't be a level. Weight in a distant band can pull a mark far out, and the centre too.", "The U lowers the filled states of the shell that it acts on and raises the empty ones, so these figures depend on its size.", "The shares of the highest filled and the lowest empty state are means over any states that are degenerate with them. Those within 0.3 eV can differ, since a flatter band nearby can outweigh that state.", "The rest of the states lies in shells that aren't named, such as most elements' outer s, or in no orbital, as between the atoms. Most metals' empty p shells aren't projected on, so their neighbours' counts and shares take in part of that weight.", "The empty d shell of Sr is projected on for the shares, and not for the counts.", "The d shell of Sr is wide enough to take in part of the neighbours' states, so its weight in the filled states can be too high.", "These states are calculated without spin–orbit coupling, which would split Re 5d.", "The remaining notes are on the crystal's structure and ground state.", "In our tests on oxides, the gap in r²SCAN with a U missed measured ones by 0.5 eV on average, and was about as often too wide as too narrow.", "r²SCAN+U can choose the wrong magnetic order, or give one to a crystal that really has none."], "caution": "The crystal's structure or ground state is in some doubt; see the notes after the results.", "structure": {"cell": {"a": 5.205, "b": 8.668, "c": 5.317, "beta": 92.24}, "sites": [["Sr", "2a", 0, 0, 0], ["Ni", "2b", 0, 0.6777, 0.5], ["Re", "2b", 0, 0.3395, 0.5], ["O", "4c", 0.1162, 0.5144, 0.696], ["O", "4c", 0.1731, 0.2141, 0.7203], ["O", "4c", 0.1975, 0.8264, 0.6847]], "relaxed_in": "r²SCAN+U (U = 2.4 eV on Ni)", "starting_structure": "a calculated one from the Alexandria database"}, "values": {"filled_shells": {"Ni 3d": {"electrons_per_atom": 8.0, "centre_eV": -3.19, "lower_mark_eV": -5.6, "upper_mark_eV": -0.9}, "Re 5d": {"electrons_per_atom": 3.8, "centre_eV": -5.31, "lower_mark_eV": -6.1, "upper_mark_eV": -2.6}, "O 2p": {"electrons_per_atom": 4.9, "centre_eV": -2.8, "lower_mark_eV": -5.7, "upper_mark_eV": -0.8}}, "shares_within_0.3_eV_of_the_valence_band_top_percent": {"O 2p": 77, "Ni 3d": 19, "Sr 4d": 1, "Re 5d": 1, "the rest": 2}, "shares_within_0.3_eV_of_the_conduction_band_bottom_percent": {"O 2p": 53, "Ni 3d": 34, "Re 5d": 8, "Sr 4d": 1, "the rest": 4}, "shares_of_the_highest_filled_state_percent": {"O 2p": 77, "Ni 3d": 19, "Re 5d": 1, "Sr 4d": 1, "the rest": 2}, "shares_of_the_lowest_empty_state_percent": {"O 2p": 50, "Ni 3d": 37, "Re 5d": 5, "Sr 4d": 3, "the rest": 4}, "other_spins_edge_below_the_valence_band_top_eV": 0.33, "other_spins_edge_above_the_conduction_band_bottom_eV": 0.79, "top_and_bottom_have_opposite_spins": false}, "ground_state": {"method": "r²SCAN+U", "program": "our DFT code", "energy_above_hull_meV_per_atom": 87, "magnetic_order": "ferromagnetic", "kind_of_order_is_decided_in_this_method": false}, "notes_on_the_results": {"notes": ["The remaining notes are on the crystal's structure and ground state.", "The magnetic order is undecided, since the lowest states are too close to rank with confidence.", "The gap depends on the order: in r²SCAN+U and on the same k-points, another state, with opposed spins and no net moment, has a gap that is 0.11 eV wider.", "The electrons with a U may settle in several states, and this is the lowest that a search found in this cell."]}, "run_times": {"this_property": ["Our DFT code, r²SCAN+U single point with density of states, 2 runs (9 atoms, 180 k-points, 1,859-point k-mesh for the density of states, spin-polarised): 83 s each on 16 vCPUs (Intel Xeon).", "Of these, the runs added for the analysis of the shells (methods run: r²SCAN+U) used 22 vCPU-minutes.", "Of these, the runs added for the analysis of the band edges (methods run: r²SCAN+U) used 22 vCPU-minutes.", "A calculation may also rest on runs that weren't added for it."]}}